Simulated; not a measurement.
{"formula": "Sr2Au3ZnSb4", "space_group": "P-4m2", "property": "optical response and colour of a metal", "method": {"name": "r²SCAN+rVV10", "program": "dft", "known_error": "In our tests on 21 metals, its reflectance near 633 nm missed the measured one by 4 percentage points in the median, but by 19 to 28 in copper, TiN and AuAl₂, and in an earlier test by 38 in VN."}, "notes": ["The spectrum is that of independent particles, without local fields or spin–orbit coupling. The free electrons' damping isn't calculated, but taken as 0.1 eV. The transitions between bands are smeared by 0.1 eV, and their lifetimes, which would smooth peaks and dips, are left out.", "A reflectance is a flat surface's at normal incidence, and the colour is that of its mirror reflection in daylight. They and ε are means over polarisations. The film is free-standing and has that mean ε, and the sunlight is AM1.5G. The sphere is far smaller than the wavelength, and a value for a range is a mean over photon energy.", "r²SCAN+rVV10 puts the filled d bands of Au too high, so any transitions from them begin too low, in a true metal by some tenths of an eV.", "The lowest plasmon is taken as the first energy at which ε₁ rises through zero with an ε₂ under 2, or under 5 if that zero is sharp. The strongest peak of energy loss can lie far higher. Over 8 eV ε₁ often grazes zero, so the plasmon can be many eV wide, and another zero could have counted. Its energy hasn't been tested against measurement."], "structure": {"cell": {"a": 4.725, "c": 11.363}, "sites": [["Sr", "2g", 0, 0.5, 0.2439], ["Au", "1a", 0, 0, 0], ["Au", "2g", 0, 0.5, 0.6388], ["Zn", "1b", 0.5, 0.5, 0], ["Sb", "1c", 0.5, 0.5, 0.5], ["Sb", "1d", 0, 0, 0.5], ["Sb", "2g", 0, 0.5, 0.8713]], "relaxed_in": "r²SCAN+rVV10", "starting_structure": "a calculated one from the Alexandria database"}, "values": {"unscreened_plasma_energy_of_free_electrons_eV": 4.34, "least_unscreened_plasma_energy_over_polarisations_eV": 1.23, "polarisation_of_plasmon_and_onset": "across c", "lowest_plasmon_eV": 12.14, "interband_onset_eV": null, "reflectance_percent": {"450 nm": 49, "550 nm": 50, "633 nm": 48, "650 nm": 48}, "permittivity_at_633_nm": {"ε1": 7.6, "ε2": 18}, "interband_ε2": {"0.5 eV": 30, "0.75 eV": 19, "1 eV": 12, "1.25 eV": 8.7, "1.5 eV": 12, "2 eV": 18, "3 eV": 14, "5 eV": 6.4}, "colour_CIELAB": {"L*": 76, "a*": -2, "b*": 1, "C*": 2}, "sunlight_absorbed_by_an_opaque_piece_percent": 47, "daylight_through_a_10_nm_film_percent": 24, "width_of_hyperbolic_range_eV": 0.22, "absorption_of_a_small_sphere_in_water_um2_per_um3": {"400 to 700 nm": 15, "700 to 1350 nm": 6.9}, "mean_interband_ε2_from_800_to_2500_nm": 14}, "ground_state": {"method": "r²SCAN+rVV10", "program": "dft", "energy_above_hull_meV_per_atom": 103, "magnetic_order": "none"}, "notes_on_the_results": {"notes": ["The free electrons' plasma energy is 4.34 eV (5.2 across c and 1.2 along c). The plasmon is given for light polarised across c, where the crystal conducts best. That polarisation's ε₁ first rises through zero at 1.43 eV, but with an ε₂ of 13 that is too damped to count as a plasmon. The lowest zero that is sharp, or has little loss, is the plasmon at 12.14 eV.", "Up to 8 eV, the mean ε₂ of the transitions between bands has a local peak of 19 at 2.2 eV. For light polarised across c, the ε₂ of the transitions between bands is already over 1 at 0.3 eV, the lowest energy that is looked at, so no onset is given. A clear window, in which it stays under 1 just above the plasmon, is looked for only where the plasmon lies under 5 eV.", "At 633 nm, depending on the polarisation, it reflects 46% across c and 52% along c, a contrast of 6 points.", "Between 0.5 and 5 eV, a small sphere of it in water absorbs with its most prominent peak at 1.29 eV, where its cross-section for each volume is 9.1 μm² per μm³ and ε is −4.3 + 11i for the polarisation that absorbs most. By 5 eV that cross-section has risen further, to 84. The sphere's plasmon needs ε₁ near −3.5 and a small ε₂.", "From 0.3 eV, the lowest energy that is looked at, to 0.52 eV the crystal is hyperbolic: ε₁ is negative for one polarisation and positive for another, and in both larger in size than ε₂. The loss matters least at 0.36 eV, where ε is −192 + 104i across c and 25 + 18i along c. Its upper end is set by the positive ε₁, and just beyond it ε is 24 + 24i along c."]}, "run_times": {"this_property": ["r²SCAN+rVV10 single point with independent-particle optics (10 atoms, 256 k-points, 128-point k-mesh for the optics, 157 bands, k·p interpolation between the k-points): 2.4 min on 4 vCPUs (Intel Xeon)."]}}